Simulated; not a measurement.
{"formula": "VIrAl2", "space_group": "P4/mmm", "property": "relaxed structure and formation energy", "method": {"name": "r²SCAN", "program": "our DFT code", "known_error": "On magnetic metals in our tests, it missed measured formation enthalpies by 0.08 eV per atom and volumes by 2% on average. Its competing phases and elements may have used any of our builds. Put on one zero, their energies agreed within 0.13 meV per atom in nine of ten, but about one magnetic run in fifty ended in another state."}, "notes": ["A learned potential took the relaxation's first steps, and DFT finished it. No distortion of lower symmetry was looked for, except any that an order of spins or orbitals brings, so the crystal may be unstable against one.", "The values with spin–orbit coupling rest on a further run, with no atom moved and the spins started along c. All the others leave it out. In our tests on six compounds, our DFT code and VASP differed by 0.01 eV per atom on average in the coupling's effect on the formation energy.", "The hull is built from a list of measured and predicted phases of these elements, in the same method. Most of those were relaxed by a learned potential and then loosely by DFT, which in a few left the potential's cell as it was.", "In our tests the cohesive energies of 22 transition metals missed by 0.4 eV per atom on average, and a compound carries its elements' errors in proportion.", "The states at the Fermi level are averaged over about 0.1 eV.", "The formation energy is relative to bcc V, fcc Ir and fcc Al.", "Our list of phases has no other structure of this formula, so none was compared."], "caution": "Some of these results are doubtful; see the notes after them.", "values": {"formation_energy_eV_per_atom": -0.638, "energy_above_hull_meV_per_atom": 119, "cohesive_energy_eV_per_atom": 5.38, "band_gap_eV": 0.0, "states_at_fermi_level_per_eV_per_atom": 0.62, "unenhanced_sommerfeld_coefficient_mJ_per_K2_per_mol_of_atoms": 1.47, "density_g_per_cm3": 8.72, "volume_Å3_per_atom": 14.15, "magnetic_order": "antiferromagnetic", "kind_of_order_is_decided_in_this_method": true, "net_moment_μB_per_formula_unit": 0.0, "formation_energy_with_spin_orbit_eV_per_atom": -0.621, "band_gap_with_spin_orbit_eV": 0.0, "states_at_fermi_level_with_spin_orbit_per_eV_per_atom": 0.63, "dimensions_of_bonding": 3, "is_polar": false, "nearest_neighbours_Å": {"Ir–Al": 2.58, "V–Al": 2.71}, "neighbours": {"V": "8 Al at 2.71 Å and 4 V at 2.95 Å", "Ir": "8 Al at 2.58 Å and 4 Ir at 2.95 Å", "Al": "4 Ir at 2.58 Å, 4 V at 2.71 Å and 5 Al (4 at 2.95 and 1 at 3.04 Å)"}, "shortest_distances_of_other_pairs_Å": {"V–Ir": 3.26}, "lowest_mixture_of_other_formulas": [{"formula": "V3Ir4Al8", "space_group": "Pm-3m", "share_of_atoms": 0.909, "formation_energy_eV_per_atom": -0.795, "structure_is_by_analogy": true}, {"formula": "V3Al", "space_group": "Fm-3m", "share_of_atoms": 0.061, "formation_energy_eV_per_atom": -0.278, "structure_is_from": "our own calculations"}, {"formula": "V3Ir", "space_group": "Pm-3n", "share_of_atoms": 0.03, "formation_energy_eV_per_atom": -0.563, "structure_is_from": "the Materials Project"}], "energy_above_that_mixture_meV_per_atom": 119}, "structure": {"cell": {"a": 2.948, "c": 6.512}, "sites": [["V", "1a", 0, 0, 0], ["Ir", "1b", 0, 0, 0.5], ["Al", "2h", 0.5, 0.5, 0.2669]], "relaxed_in": "r²SCAN", "before_relaxation": {"source": "a calculated one from the Alexandria database", "space_group": "P4/mmm", "cell": {"a": 2.896, "c": 6.773}, "sites": [["V", "1a", 0, 0, 0], ["Ir", "1b", 0, 0, 0.5], ["Al", "2h", 0.5, 0.5, 0.267]]}}, "notes_on_the_results": {"notes": ["Only some starts reach its moments, and DFT often gives such a metal moments that the real one lacks, so this one's may not be real."]}, "run_times": {"relaxation_and_ground_state": ["The learned potential PET-OMat, first guess at the structure, which DFT may not use (4 atoms): 13 s on 4 vCPUs (AMD EPYC).", "Our DFT code, r²SCAN single point, 17 runs: from 4 s (4 atoms, 576 k-points, light settings) to 33 s (8 atoms, 800 k-points, spin-polarised) on 4 vCPUs (Intel Xeon), summing to 3.8 min.", "Our DFT code, r²SCAN relaxation, 2 runs (4 atoms, 648 k-points): 11 s (5 steps) and 16 s (7 steps) on 4 vCPUs (Intel Xeon).", "Our DFT code, r²SCAN relaxation, 3 runs: from 16 s (8 atoms, 800 k-points, spin-polarised, 5 steps) to 29 s (8 atoms, 400 k-points, spin-polarised, 7 steps) on 16 vCPUs (Intel Xeon), summing to 72 s.", "Our DFT code, r²SCAN single point with band energies (8 atoms, 800 k-points, bands at 184 k-points, spin-polarised): 17 s on 16 vCPUs (Intel Xeon).", "Our DFT code, r²SCAN single point with density of states (8 atoms, 147 k-points, 1,176-point k-mesh for the density of states, spin-polarised): 29 s on 4 vCPUs (Intel Xeon).", "Our DFT code, r²SCAN+SOC single point with density of states (8 atoms, 147 k-points, 1,176-point k-mesh for the density of states): 24 s on 16 vCPUs (Intel Xeon).", "Together these used 50 vCPU-minutes."]}}